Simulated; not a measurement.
{"property": "hyperfine couplings of a paramagnetic defect, as ESR and ENDOR would see them", "host": "diamond", "formula": "C", "defect": "Au on a site of C", "symbol": "Au_C", "charge": -2, "spin_S": "1/2", "method": "Every coupling is calculated by DFT, and not measured, in the plane-wave PAW program VASP 6.6.1 (a patched build), with the tensors as in Szász, Hornos, Marsman and Gali (Phys. Rev. B 88, 075202). Each is under its method's name: the screened hybrid HSE06; DD-PBE0, an unscreened hybrid with a share of 1/ε∞ = 0.173 of exact exchange (with ε∞ from r²SCAN in our DFT code); the meta-GGA r²SCAN; or the GGA PBEsol. With less exact exchange a trapped carrier tends to spread further. The cell has 216 sites, on r²SCAN's lattice from our DFT code, with the Γ point alone, a cutoff of 400 eV and the PAW files Au and C. The starting structure and the spin came from an earlier search over sites, shapes and spins, in r²SCAN and HSE06 in our DFT code. That state was first relaxed more tightly in HSE06 in that program. HSE06 relaxed it at that spin, aiming at forces under 0.05 eV/Å. Each method was then made self-consistent at that one structure and spin, from HSE06's orbitals. The contact term includes VASP's perturbative term for the core's polarisation at Au and C, which VASP finds with a GGA's potential in every method. No quadrupole coupling is given for Au, as the field gradient there depends too much on the PAW file or on spin–orbit coupling. The calculation is scalar-relativistic, with no spin–orbit coupling, and so has no g shift and no orbital term. It has no vibrations either. Nuclear spins, moments and abundances are from EasySpin's table, after Stone (IAEA INDC(NDS)-0658 and 0650).", "lab_check": "For transition-metal guests' own nuclei, the method missed its check against 28 measured couplings: HSE06's median error in a coupling's size was 39%, with 8 within 30%. DD-PBE0's was 39%, r²SCAN's 51% and PBEsol's 48%. Even the 16 d³ and d⁵ ions of V to Fe, which have little orbital moment, were all too small in size in HSE06, by 30 to 57%. The 5 d⁷ and d⁸ ions of Co, Ni and Cu, whose orbital term is left out, were all too large, by 15 to 216%. For nuclei other than transition-metal guests' own, the method passed its check against 73 measured couplings of 45 centres: HSE06's median error in a coupling's size was 7%, with 65 within 30%. DD-PBE0's was 7%, r²SCAN's 10% and PBEsol's 19%. HSE06's median error in 16 measured quadrupole couplings' sizes was 8%, and 58 of 71 centres had the point group of their source's model. Signs weren't checked, and many of the measured values were read from abstracts or from others' tables. Another 8 measured centres have no finished calculation.", "known_error": "In tests in HSE06 on a few centres, the largest coupling of the atom with the most spin changed by up to 7% in a cell twice as large (5 centres, in SiC, AlN, Si₃N₄ and HfO₂), by up to 3% with a higher cutoff and finer grids (9 centres), and by under 1% when relaxed further (10). In the first two of those tests, weaker couplings changed by up to 11% and 6%. All of those were at the Γ point. For five more centres in smaller cells of InGaZnO₄, In₂O₃ and ZnO, three of them at a mean-value point, the higher cutoff and finer grids changed none by over 4%. In narrower gaps the spin reaches further, and the errors are larger: for Se⁺ in Si, in PBEsol, 512 sites on a mesh changed the nearest Si's coupling by about 20%, and a weaker one by over a factor of two. Each PAW file was tested on a few small radicals or free ions, against all-electron X2C in PySCF in the same functional, with the coupling's operator by our own code. Each isotope below has VASP's error in a for the worst test with s-like spin, and for the worst with pure p or d spin, whose a comes from polarisation alone, where there was such a test. Those errors are percentages of the all-electron HSE06 value, and a positive one lies on the side away from zero. With p or d spin, much of r²SCAN's and PBEsol's difference from HSE06 in a is this error in the core's treatment, so b and the atoms' spins compare the functionals more fairly. The field gradients weren't tested in that way. Quadrupole couplings of B, Zn, Ga, Ge and In may be somewhat off. Searching 47 defects again, with three times the random moves, found a state that was over 0.1 eV lower at 5 of their 154 stable charges (3%), all in oxides.", "definitions": "Couplings are for H = S·A·I, with the state's whole spin S, and include the sign of the isotope's magnetic moment. The isotropic part a is the contact term. The axial part b is half of the dipolar principal value of largest size, so an axial tensor has a + 2b along its axis and a − b across it. At g = 2, 28.0 MHz splits a line by 1 mT. Vzz is the electric field gradient's principal value of largest size, and η is |Vxx − Vyy|/|Vzz|. In the methods other than HSE06, b and Vzz are from the principal values whose axes lie nearest to HSE06's. An atom's spin is the net spin, in electrons, of all the space that is nearer to it than to any other atom, so a vacancy's is shared among its neighbours. The parts by angular momentum are those within its PAW sphere, which misses much of a diffuse orbital and can take in some of a neighbour's. Places are in Å from the defect's middle. They and the axes are in the Cartesian frame of the primitive cell below. A small v is a vacancy.", "notes": ["Spin lies in the d shell of Au. Except in high-spin d⁵ and octahedral d³, the missing orbital term can change its couplings by up to a factor of three, or even their sign."], "structure_in_HSE06": {"in_words": "One Au lies on a 4-fold site of C, with 7 C at 1.91 to 2.52 Å.", "atoms_as_element_x_y_z_spin": ["Au 0.00 0.00 0.00 0.26", "C -1.07 -1.07 -1.18 0.04", "C 1.18 -1.07 1.07 0.04", "C -1.07 1.18 1.07 0.04", "C 1.11 1.11 -1.11 0.32"]}, "spin_on_all_atoms_by_element": {"HSE06": {"Au": 0.26, "C": 0.74}, "DD-PBE0": {"Au": 0.26, "C": 0.74}, "r²SCAN": {"Au": 0.24, "C": 0.76}, "PBEsol": {"Au": 0.24, "C": 0.76}}, "isotopes": {"¹⁹⁷Au": {"I": "3/2", "γ/2π_MHz/T": 0.741, "Q_barn": 0.547, "natural_abundance_percent": 100.0, "tests_on_radicals": {"with pure d spin": {"all_electron_a_in_HSE06_MHz": -179, "VASP's_error_percent": {"HSE06": -9, "PBEsol": 14}}, "with s-like spin": {"all_electron_a_in_HSE06_MHz": 2786, "VASP's_error_percent": {"HSE06": 5, "r²SCAN": 8, "PBEsol": 12}}, "VASP's_error_in_b_in_HSE06_percent": 25}}, "¹³C": {"I": "1/2", "γ/2π_MHz/T": 10.708, "natural_abundance_percent": 1.07, "tests_on_radicals": {"with s-like spin": {"all_electron_a_in_HSE06_MHz": 288, "VASP's_error_percent": {"HSE06": 1, "r²SCAN": 9, "PBEsol": 5}}, "with pure p spin": {"all_electron_a_in_HSE06_MHz": 83.2, "VASP's_error_percent": {"HSE06": 5, "r²SCAN": 40, "PBEsol": 19}}, "VASP's_error_in_b_in_HSE06_percent": 3}}}, "about_the_shells": "No symmetry was imposed on the runs. The approximate point group has those of the crystal's operations that keep the nearby atoms within 0.07 Å (0.2 Å in a flexible network, if its bonds match), and the main spins and their couplings within 15%, in HSE06 or on a mesh if one was run. Spins and tensors are averaged over it, since the supercell and its k-point often have less symmetry than the defect. Where they split like nuclei by more than that, the group found is too low. A shell is the nuclei of one element that lie about as far from the defect's middle and whose principal values match within about 5% of the largest, by symmetry or by chance. Its values are their mean, and its place, neighbours and axis are those of one of them. Only the defect's own atoms, those with the most spin and the most strongly coupled are given, and none that lies nearly as close to the defect's image in the next cell. The values are for one frozen structure, whose spin can be gathered on fewer atoms than ESR finds. A real centre that hops or tunnels between like distortions shows their average, and one on another of the host's sites may differ.", "approximate_point_group": "C3v", "shells": [{"nucleus": "¹⁹⁷Au", "count": 1, "role": "the defect's own", "place_Å": "0.00 0.00 0.00", "from_the_nearest_atom_with_the_most_spin_Å": 1.92, "neighbours": "7 C at 1.91 to 2.52 Å", "spin_on_each_atom": {"HSE06": 0.261, "DD-PBE0": 0.257, "r²SCAN": 0.244, "PBEsol": 0.236}, "spin_in_its_sphere_in_HSE06": {"s": -0.002, "p": 0.13, "d": 0.165}, "isotropic_a_MHz": {"HSE06": -48.4, "DD-PBE0": -39.2, "r²SCAN": -49.0, "PBEsol": -7.16}, "core's_part_of_a_in_HSE06_MHz": -22.2, "axial_b_MHz": {"HSE06": 38.6, "DD-PBE0": 37.9, "r²SCAN": 36.4, "PBEsol": 35.8}, "principal_values_in_HSE06_MHz": [-87.0, -87.0, 28.7], "axis_of_b_in_HSE06": "0.58 0.58 -0.58"}, {"nucleus": "¹³C", "count": 1, "role": "the one with the most spin in HSE06", "place_Å": "1.11 1.11 -1.11", "neighbours": "3 C at 1.49 Å and 1 Au at 1.92 Å", "spin_on_each_atom": {"HSE06": 0.316, "DD-PBE0": 0.308, "r²SCAN": 0.317, "PBEsol": 0.284}, "spin_in_its_sphere_in_HSE06": {"s": 0.015, "p": 0.213}, "isotropic_a_MHz": {"HSE06": 60.0, "DD-PBE0": 52.3, "r²SCAN": 76.4, "PBEsol": 33.9}, "core's_part_of_a_in_HSE06_MHz": -49.0, "axial_b_MHz": {"HSE06": 39.8, "DD-PBE0": 39.0, "r²SCAN": 41.4, "PBEsol": 35.7}, "principal_values_in_HSE06_MHz": [140, 20.3, 20.3], "axis_of_b_in_HSE06": "0.58 0.58 -0.58"}, {"nucleus": "¹³C", "count": 3, "place_Å": "2.74 0.93 -2.74", "from_the_nearest_atom_with_the_most_spin_Å": 2.32, "neighbours": "4 C at 1.52 to 1.55 Å", "spin_on_each_atom": {"HSE06": 0.025, "DD-PBE0": 0.025, "r²SCAN": 0.026, "PBEsol": 0.025}, "spin_in_its_sphere_in_HSE06": {"s": 0.004, "p": 0.014}, "isotropic_a_MHz": {"HSE06": 31.5, "DD-PBE0": 31.1, "r²SCAN": 34.4, "PBEsol": 30.8}, "core's_part_of_a_in_HSE06_MHz": -2.36, "axial_b_MHz": {"HSE06": 2.82, "DD-PBE0": 2.81, "r²SCAN": 2.97, "PBEsol": 2.75}, "principal_values_in_HSE06_MHz": [37.1, 28.7, 28.6], "axis_of_b_in_HSE06": "-0.60 -0.54 0.60"}, {"nucleus": "¹³C", "count": 3, "place_Å": "0.93 -2.67 2.67", "from_the_nearest_atom_with_the_most_spin_Å": 5.35, "neighbours": "4 C at 1.52 to 1.55 Å", "spin_on_each_atom": {"HSE06": 0.015, "DD-PBE0": 0.015, "r²SCAN": 0.016, "PBEsol": 0.015}, "spin_in_its_sphere_in_HSE06": {"s": 0.003, "p": 0.008}, "isotropic_a_MHz": {"HSE06": 23.5, "DD-PBE0": 23.8, "r²SCAN": 26.2, "PBEsol": 25.2}, "core's_part_of_a_in_HSE06_MHz": -1.34, "axial_b_MHz": {"HSE06": 1.77, "DD-PBE0": 1.76, "r²SCAN": 1.84, "PBEsol": 1.71}, "principal_values_in_HSE06_MHz": [27.0, 21.9, 21.5], "axis_of_b_in_HSE06": "-0.53 0.60 -0.60"}, {"nucleus": "¹³C", "count": 3, "place_Å": "1.85 0.06 -1.85", "from_the_nearest_atom_with_the_most_spin_Å": 1.49, "neighbours": "4 C at 1.49 to 1.56 Å", "spin_on_each_atom": {"HSE06": -0.003, "DD-PBE0": -0.002, "r²SCAN": -0.005, "PBEsol": 0.003}, "spin_in_its_sphere_in_HSE06": {"s": -0.003, "p": -0.012}, "isotropic_a_MHz": {"HSE06": -18.0, "DD-PBE0": -16.3, "r²SCAN": -18.0, "PBEsol": -11.6}, "core's_part_of_a_in_HSE06_MHz": 2.22, "axial_b_MHz": {"HSE06": -0.44, "DD-PBE0": -0.49, "r²SCAN": -0.44, "PBEsol": -0.64}, "principal_values_in_HSE06_MHz": [-18.9, -17.7, -17.4], "axis_of_b_in_HSE06": "0.71 0.00 0.71"}, {"nucleus": "¹³C", "count": 3, "place_Å": "-0.84 -2.63 0.84", "from_the_nearest_atom_with_the_most_spin_Å": 4.65, "neighbours": "4 C at 1.54 to 1.57 Å", "spin_on_each_atom": {"HSE06": 0.011, "DD-PBE0": 0.011, "r²SCAN": 0.011, "PBEsol": 0.011}, "spin_in_its_sphere_in_HSE06": {"s": 0.002, "p": 0.004}, "isotropic_a_MHz": {"HSE06": 15.0, "DD-PBE0": 14.9, "r²SCAN": 15.9, "PBEsol": 13.9}, "core's_part_of_a_in_HSE06_MHz": -0.47, "axial_b_MHz": {"HSE06": 0.94, "DD-PBE0": 0.93, "r²SCAN": 0.95, "PBEsol": 0.89}, "principal_values_in_HSE06_MHz": [16.9, 14.1, 14.0], "axis_of_b_in_HSE06": "-0.09 0.99 0.09"}, {"nucleus": "¹³C", "count": 3, "place_Å": "-1.07 -1.07 -1.18", "from_the_nearest_atom_with_the_most_spin_Å": 3.07, "neighbours": "3 C at 1.47 to 1.50 Å and 1 Au at 1.91 Å", "spin_on_each_atom": {"HSE06": 0.044, "DD-PBE0": 0.044, "r²SCAN": 0.045, "PBEsol": 0.044}, "spin_in_its_sphere_in_HSE06": {"s": 0.001, "p": 0.027}, "isotropic_a_MHz": {"HSE06": 2.52, "DD-PBE0": 2.06, "r²SCAN": 4.86, "PBEsol": 1.29}, "core's_part_of_a_in_HSE06_MHz": -6.18, "axial_b_MHz": {"HSE06": 5.67, "DD-PBE0": 5.66, "r²SCAN": 6.06, "PBEsol": 5.48}, "principal_values_in_HSE06_MHz": [13.9, -3.74, -2.56], "axis_of_b_in_HSE06": "0.70 0.70 0.18"}, {"nucleus": "¹³C", "count": 1, "place_Å": "-2.63 -2.63 2.63", "from_the_nearest_atom_with_the_most_spin_Å": 6.47, "neighbours": "4 C at 1.54 Å", "spin_on_each_atom": {"HSE06": 0.002, "DD-PBE0": 0.002, "r²SCAN": 0.002, "PBEsol": 0.003}, "spin_in_its_sphere_in_HSE06": {"s": 0.001}, "isotropic_a_MHz": {"HSE06": 8.3, "DD-PBE0": 9.17, "r²SCAN": 10.8, "PBEsol": 13.2}, "core's_part_of_a_in_HSE06_MHz": 0.17, "axial_b_MHz": {"HSE06": 0.18, "DD-PBE0": 0.18, "r²SCAN": 0.18, "PBEsol": 0.18}, "principal_values_in_HSE06_MHz": [8.66, 8.12, 8.12], "axis_of_b_in_HSE06": "-0.58 -0.58 0.58"}], "agreement_between_methods": {"about": "Each is against HSE06. The overlap is 1 − Σ|s − s′|/Σ(|s| + |s′|) over all atoms, and is 1 where their spins are the same. The counts and the mean are over the shells above that have a principal value of 5 MHz or more in HSE06, and the mean is of the changes' sizes, in the principal value whose axis lies nearest to that of HSE06's largest.", "DD-PBE0": {"overlap_of_the_atoms'_spins": 0.99, "shells_with_the_same_sign_of_a": "8 of 8", "same_strongest_shell": true, "mean_change_in_the_largest_principal_value_percent": 5}, "r²SCAN": {"overlap_of_the_atoms'_spins": 0.97, "shells_with_the_same_sign_of_a": "8 of 8", "same_strongest_shell": true, "mean_change_in_the_largest_principal_value_percent": 12}, "PBEsol": {"overlap_of_the_atoms'_spins": 0.94, "shells_with_the_same_sign_of_a": "8 of 8", "same_strongest_shell": true, "mean_change_in_the_largest_principal_value_percent": 24}}, "host_crystal": {"space_group": "Fd-3m", "primitive_cell_Å": ["0.0000 1.7799 -1.7799", "-1.7799 -1.7799 0.0000", "0.0000 1.7799 1.7799"], "supercell_matrix": [[-3, 0, 3], [-3, 0, -3], [-3, -6, -3]], "nearest_image_Å": 10.7}, "run_times": ["a rough start in PBEsol or PBEsol+U, an HSE06 relaxation, and the couplings in HSE06 and then in the three other methods, in VASP (216 atoms): 1,540 s on 16 vCPUs (Intel Xeon)."]}